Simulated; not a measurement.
{"formula": "SrBi(CO3)2", "space_group": "C2/c", "property": "vacancy", "of": {"defect": "Bi vacancy", "charge": 0}, "method": {"name": "r²SCAN supercell, relaxed in a fixed cell", "program": "dft", "known_error": "In 25 pure metals the vacancy's energy was 0.3 eV from the measured one on average and up to 1.1 eV off; no alloy or metallic compound was checked, and of magnetic compounds only two oxides, whose O vacancies were 0.3 and 0.9 eV too high."}, "notes": ["It is in a supercell of 80 atoms that repeats every 9.8 Å.", "Its cell was run without spin, so no moment was looked for. The defect shifts the Fermi level of so small a cell, so the energy can lie 0.5 eV above a lone defect's.", "In the compound the chemical potential of Bi is at most its element's, and wherever it is lower, the vacancy costs less by as much.", "The values leave out spin–orbit coupling."], "caution": "Some of these results are doubtful; see the notes after them.", "structure": {"cell": {"a": 9.516, "b": 8.844, "c": 6.722, "beta": 107.8}, "sites": [["Sr", "4e", 0, 0.0764, 0.25], ["Bi", "4e", 0, 0.5336, 0.25], ["C", "8f", 0.2247, 0.1264, 0.6613], ["O", "8f", 0.1028, 0.1926, 0.6406], ["O", "8f", 0.1477, 0.3138, 0.2567], ["O", "8f", 0.221, -0.0127, 0.5952]], "relaxed_in": "r²SCAN", "starting_structure": "a calculated one from the Alexandria database"}, "values": {"formation_energy_with_its_atom_put_in_its_element_eV": 1.95, "the_same_with_no_atom_moved_eV": 3.27, "element_as": "rhombohedral Bi (space group R-3m)", "change_of_net_moment_muB": null}, "ground_state": {"method": "r²SCAN", "program": "dft", "energy_above_hull_meV_per_atom": 87, "magnetic_order": "none"}, "notes_on_the_results": {"notes": ["Another defect let the crystal relax to a form that is 5 meV per atom lower, so the crystal may be unstable, though in a metal so small a gain may come from the sampling of k-points.", "The energy with no atom moved is rough, since it adds the gain by relaxing as found on the relaxation's coarser k-points.", "Relaxing moves the nearest atoms: 6 O by 0.13 to 0.30 Å outwards. The distances that shorten by 0.4 Å or more, to under 3.6 Å, are 2 Bi–O from 2.79 to 2.39 Å.", "The final run's finer k-points raised the vacancy's energy by 0.15 eV, which is included. A learned potential (PET-OMat) gave DFT its first guess. It finds the crystal itself ready to distort, which may be its own error, so it didn't look for other minima, and one may be lower. DFT also started from the undistorted crystal, and that gave the form that counts. Also relaxed: the same site from its first guess, 0.01 eV higher (its largest move is O's 1.15 Å and its shortest new contact is Bi–O at 2.40 Å).", "The remaining notes are on the crystal's structure and ground state.", "The ground state's bands, in r²SCAN, touch or overlap only slightly, and that functional can close a real gap."]}, "run_times": {"this_property": ["The learned potential PET-OMat, relaxations of a supercell with a vacancy (79 atoms, 1 defect position): 1.9 min on 16 vCPUs (AMD EPYC).", "r²SCAN relaxation in a fixed cell, 3 runs (18 k-points): from 61 s (80 atoms, 7 steps) to 75 s (79 atoms, 10 steps) on 16 vCPUs (AMD EPYC), summing to 3.5 min.", "r²SCAN single point, 4 runs: from 27 s (79 atoms, 18 k-points) to 3.2 min (79 atoms, 150 k-points) on 16 vCPUs, summing to 6.9 min.", "r²SCAN single point (20 atoms, 72 k-points): 11 s on 4 vCPUs (Intel Xeon).", "Together these used 3.3 vCPU-hours.", "Its runs, timed or not, include those on the perfect crystal, but not any shared ones behind its element's energy."]}}